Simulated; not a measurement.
{"formula": "Sc3Zr2Ag", "space_group": "P4/mmm", "property": "magnetic ground state among collinear orders", "method": {"name": "r²SCAN", "program": "dft", "known_error": "On metals with no moment on V to Ni or in an f shell in our tests, it told rightly whether a magnet has a net moment or is an antiferromagnet in 4 of 7, gave moments to 7 of 18 that have no magnetic order, and made weak magnets' moments several times too large. Its competing phases and elements may have used any of our builds. Put on one zero, their energies agreed within 0.13 meV per atom in nine of ten, but about one magnetic run in fifty ended in another state."}, "structure": {"cell": {"a": 3.238, "c": 12.881}, "sites": [["Sc", "1a", 0, 0, 0], ["Sc", "2g", 0, 0, 0.3512], ["Zr", "2h", 0.5, 0.5, 0.179], ["Ag", "1d", 0.5, 0.5, 0.5]], "relaxed_in": "r²SCAN", "starting_structure": "a calculated one from the Alexandria database"}, "values": {"magnetic_order": "none", "kind_of_order_is_decided_in_this_method": true, "net_moment_μB_per_formula_unit": 0.0}, "ground_state": {"method": "r²SCAN", "program": "dft", "energy_above_hull_meV_per_atom": 44}, "notes_on_the_results": {"notes": ["Weak moments appear on a coarse mesh of k-points, but not on the finest."]}}